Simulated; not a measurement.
{"formula": "Hf2Mn12P7", "space_group": "P-6", "property": "Bader charges", "method": {"name": "r²SCAN, with Bader's analysis of the density", "program": "our DFT code", "known_error": "In our tests on over 100 crystals, our DFT code's and VASP's mean charges of an element differed by 0.01 e in the median, and by about 0.3 e at most, in perchlorates, where our DFT code's match a calculation with all the electrons."}, "notes": ["Sites are numbered by element in the order of the structure's list, and are given only where an element's atoms differ by 0.05 e or more.", "A range is over the atoms of one site, which the magnetic order or its distortion makes unlike.", "A Bader charge is not an oxidation state: in a salt it's usually smaller, and in an alloy it also counts how the atoms share the space.", "Our own script averages the atoms' charges, and gives any maximum of the density on a bond between two like atoms of a non-metal or metalloid to those atoms.", "Electrons between the atoms, as in an electride, count as an atom's unless the density has a maximum there.", "The values leave out spin–orbit coupling.", "The remaining notes are on the crystal's structure and ground state.", "r²SCAN can give a metal moments that are too large, or that the real one lacks, and can choose the wrong order.", "r²SCAN's large moments on Mn made several metals' volumes over 5% too large in our tests."], "caution": "The crystal's structure or ground state is in some doubt; see the notes after the results.", "values": {"mean_charges_e": {"Hf": 1.72, "Mn": 0.52, "P": -1.39}, "charges_of_unlike_sites_e": {"Mn1": 0.44, "Mn2": {"from": 0.39, "to": 0.52}, "Mn3": 0.4, "Mn4": 0.8, "P1": -1.26, "P2": {"from": -1.43, "to": -1.34}, "P3": -1.43}, "mean_basin_volumes_Å3": {"Hf": 13.2, "Mn": 10.6, "P": 16.5}}, "structure": {"cell": {"a": 9.4, "c": 3.524}, "sites": [["Hf", "1a", 0, 0, 0], ["Hf", "1d", "1/3", "2/3", 0.5], ["Mn", "3j", 0.0982, 0.3831, 0], ["Mn", "3j", 0.3855, 0.2197, 0], ["Mn", "3k", 0.0552, 0.7673, 0.5], ["Mn", "3k", 0.5325, 0.1071, 0.5], ["P", "1e", "2/3", "1/3", 0], ["P", "3j", 0.0895, 0.6217, 0], ["P", "3k", 0.2421, 0.0445, 0.5]], "relaxed_in": "r²SCAN", "starting_structure": "a calculated one from the Alexandria database"}, "ground_state": {"method": "r²SCAN", "program": "our DFT code", "energy_above_hull_meV_per_atom": 13, "magnetic_order": "antiferromagnetic", "kind_of_order_is_decided_in_this_method": false}, "notes_on_the_results": {"notes": ["The remaining notes are on the crystal's structure and ground state.", "The crystal lies 13 meV per atom above another structure of this formula, one from Alexandria in space group P-6, which starts out like this one and relaxes to a lower minimum.", "The magnetic order is undecided, since the lowest states are too close to rank with confidence.", "A non-collinear magnetic order, of which none was calculated, is likely to be lower.", "In its magnetic order, a distortion strains the crystal by up to 0.3% and shifts atoms by up to 0.10 Å, which is averaged out in the structure that is given."]}, "run_times": {"this_property": ["Our DFT code, r²SCAN single point with Bader charges (42 atoms, 252 k-points, spin-polarised): 22 min on 16 vCPUs (Intel Xeon)."]}}